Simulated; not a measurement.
{"formula": "LiPb2SbS4", "space_group": "Imma", "property": "optical response and colour of a metal", "method": {"name": "r²SCAN", "program": "dft", "known_error": "In our tests on 21 metals, its reflectance near 633 nm missed the measured one by 4 percentage points in the median, but by 19 to 28 in copper, TiN and AuAl₂, and in an earlier test by 38 in VN."}, "notes": ["The spectrum is that of independent particles, without local fields or spin–orbit coupling. The free electrons' damping isn't calculated, but taken as 0.1 eV. The transitions between bands are smeared by 0.1 eV, and their lifetimes, which would smooth peaks and dips, are left out.", "A reflectance is a flat surface's at normal incidence, and the colour is that of its mirror reflection in daylight. They and ε are means over polarisations. The film is free-standing and has that mean ε, and the sunlight is AM1.5G. The sphere is far smaller than the wavelength, and a value for a range is a mean over photon energy.", "The remaining notes are on the crystal's structure and ground state.", "The ground state's two gaps alone don't show whether spin–orbit coupling has inverted the bands."], "caution": "Some of these results are doubtful; see the notes after them.", "values": {"unscreened_plasma_energy_of_free_electrons_eV": null, "polarisation_of_plasmon_and_onset": "none, as they are those of the mean ε", "lowest_plasmon_eV": null, "interband_onset_eV": null, "reflectance_percent": {"450 nm": 46, "550 nm": 49, "633 nm": 46, "650 nm": 46}, "permittivity_at_633_nm": {"ε1": 18, "ε2": 17}, "interband_ε2": {"0.5 eV": 2.8, "0.75 eV": 3.7, "1 eV": 5.6, "1.25 eV": 8.0, "1.5 eV": 11, "2 eV": 17, "3 eV": 16, "5 eV": 8.9}, "colour_CIELAB": {"L*": 75, "a*": -3, "b*": 2, "C*": 4}, "sunlight_absorbed_by_an_opaque_piece_percent": 55, "daylight_through_a_10_nm_film_percent": 22, "width_of_hyperbolic_range_eV": 0.0, "absorption_of_a_small_sphere_in_water_um2_per_um3": {"400 to 700 nm": 9.7, "700 to 1350 nm": 2.1}, "mean_interband_ε2_from_800_to_2500_nm": 6.3}, "structure": {"cell": {"a": 8.072, "b": 8.182, "c": 11.323}, "sites": [["Li", "4a", 0, 0, 0], ["Pb", "4b", 0, 0, 0.5], ["Pb", "4c", 0.25, 0.25, 0.25], ["Sb", "4d", 0.25, 0.25, 0.75], ["S", "8h", 0, 0.0153, 0.7617], ["S", "8i", 0.2359, 0.25, 0.9915]], "relaxed_in": "r²SCAN", "starting_structure": "a calculated one from the Alexandria database"}, "ground_state": {"method": "r²SCAN", "program": "dft", "energy_above_hull_meV_per_atom": 59, "magnetic_order": "none"}, "notes_on_the_results": {"notes": ["In this method it is a semimetal, whose few free carriers depend on how the Fermi level is smeared. Their plasma energy comes out about 0.2 eV (0.2 along a, 0.3 along b and 0.2 along c), which is too rough to count as a value, and the plasmon gets none either.", "Up to 8 eV, the mean ε₂ of the transitions between bands has a local peak of 21 at 2.3 eV. It is already over 1 at 0.3 eV, the lowest energy that is looked at, so no onset is given.", "At 633 nm, by axis, ε is 17 + 12i along a, 16 + 13i along b and 22 + 25i along c. Depending on the polarisation, it reflects 43% along a, 43% along b and 53% along c, a contrast of 11 points by the unrounded values.", "The absorption of a small sphere of it in water has no strong, clear peak between 0.5 and 5 eV, but rises to 56 μm² per μm³ by 5 eV. The sphere's plasmon needs ε₁ near −3.5 and a small ε₂.", "From 7.21 eV to 8 eV, the highest that is looked at, ε₁ is negative for one polarisation and positive for another, and that is the widest of several such stretches. But to count as hyperbolic it has to be larger in size than ε₂ in both, and no such range is 0.05 eV wide. Within that stretch it comes nearest at 7.88 eV, where ε is −0.10 + 3.6i along a, 0.63 + 4.0i along b and −1.7 + 3.0i along c.", "The remaining notes are on the crystal's structure and ground state.", "The ground state's bands, in r²SCAN, touch or overlap only slightly, and that functional can close a real gap."]}, "run_times": {"this_property": ["r²SCAN single point with independent-particle optics (16 atoms, 192 k-points, 48-point k-mesh for the optics, 175 bands, k·p interpolation between the k-points): 51 s on 16 vCPUs (Intel Xeon)."]}}